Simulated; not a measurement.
{"formula": "Ba2Cu2TeSeF2", "space_group": "P4mm", "property": "dielectric response", "method": {"name": "r²SCAN perturbation theory, at 0 K", "program": "dft", "known_error": "In our tests against measurements, in r²SCAN, electronic permittivities over 5, in transition metals' compounds, were typically 16% too high (12 crystals)."}, "notes": ["In our tests on crystals that have gaps under 1.5 eV and no Pb or Bi, the electronic permittivity was up to 40% off.", "Our six compounds of Cu had electronic permittivities 15 to 38% too high.", "The indices and the reflectance, at normal incidence, hold well below the gap and above the vibrations, and the polarisability is by Clausius and Mossotti's relation. A single permittivity is a mean over directions, and the single index and the reflectance follow from the mean electronic permittivity. The principal indices are listed lowest first, and the birefringence is their spread.", "Tensors have x along a and y in the plane of a and b, and a Born tensor is that of the atom at its site's listed position, with a row for each direction of the field. An element's sites are numbered in the structure's order.", "The listed frequencies are harmonic, at Γ and transverse, with each degenerate set given once, and a negative one is imaginary. Stability away from Γ wasn't calculated.", "The values leave out spin–orbit coupling.", "The remaining notes are on the crystal's structure and ground state.", "r²SCAN puts Cu's and Ag's filled d levels too high, so such a compound's gap is typically 0.6 to 1.1 eV too narrow, and can close.", "With spin–orbit coupling a gap in r²SCAN is usually too narrow, so it needn't be nearer the real one than the gap without."], "caution": "Some of these results are doubtful; see the notes after them.", "values": {"static_permittivity": null, "electronic_permittivity": 5.79, "ionic_permittivity": null, "refractive_index": 2.41, "principal_refractive_indices": [2.108, 2.542, 2.542], "birefringence": 0.434, "reflectance_below_the_gap": 0.17, "electronic_polarisability_Å3_per_formula_unit": 25.5, "static_permittivity_tensor": null, "electronic_permittivity_tensor": [[6.46, 0, 0], [0, 6.46, 0], [0, 0, 4.44]], "born_charges_e": [{"site": "Ba1", "mean": 3.02, "tensor": [[2.77, 0, 0], [0, 2.77, 0], [0, 0, 3.53]]}, {"site": "Ba2", "mean": 2.97, "tensor": [[2.72, 0, 0], [0, 2.72, 0], [0, 0, 3.46]]}, {"site": "Cu", "mean": 0.87, "tensor": [[1.01, 0, 0], [0, 1.3, 0], [0, 0, 0.3]]}, {"site": "Te", "mean": -1.92, "tensor": [[-2.23, 0, 0], [0, -2.23, 0], [0, 0, -1.29]]}, {"site": "Se", "mean": -2.24, "tensor": [[-2.66, 0, 0], [0, -2.66, 0], [0, 0, -1.39]]}, {"site": "F", "mean": -1.79, "tensor": [[-1.42, 0, 0], [0, -1.49, 0], [0, 0, -2.45]]}], "infrared_active_frequencies_cm-1": [-29, 67, 79, 88, 110, 123, 129, 144, 156, 202, 252, 262], "permittivity_that_each_adds": null, "other_optical_frequencies_cm-1": [99, 204], "highest_polar_longitudinal_frequency_cm-1": 341}, "structure": {"cell": {"a": 4.319, "c": 9.325}, "sites": [["Ba", "1a", 0, 0, 0], ["Ba", "1b", 0.5, 0.5, 0.3269], ["Cu", "2c", 0.5, 0, 0.6851], ["Te", "1a", 0, 0, 0.5212], ["Se", "1b", 0.5, 0.5, 0.8331], ["F", "2c", 0.5, 0, 0.1657]], "relaxed_in": "r²SCAN", "starting_structure": "a calculated one from the Open Quantum Materials Database"}, "ground_state": {"method": "r²SCAN", "program": "dft", "energy_above_hull_meV_per_atom": 7, "magnetic_order": "none"}, "notes_on_the_results": {"notes": ["The least direct gap is only 1.48 eV in r²SCAN, whose gaps are usually too narrow, so the electronic permittivity and the figures that grow with it may be too large. In our tests r²SCAN's ε∞ was 7% above measurement in GaAs, but 29% in Cu₂O, whose band edge has d states.", "The static permittivity is too unsure to count as a result. A vibration at Γ is imaginary, at 29i cm⁻¹, so in r²SCAN the crystal would distort, unless zero-point motion or heat holds it. The ions' response holds only at a minimum. Moving the atoms along the vibration at 29i cm⁻¹ would lower the space group to Cm or Pm, or further, depending on how its components are combined. From the electrons and the real vibrations alone, the static permittivity would be 13.3 in the plane of a and b and 12.7 along c, with a mean of 13.1.", "The lowest optical vibration's kinetic energy is 73% Cu and 15% Te, and the highest one's 89% F."]}, "run_times": {"this_property": ["r²SCAN DFPT Γ-point phonons, permittivity and Born charges with their ground state (8 atoms, 128 k-points, 432-point k-mesh for the density and further k-points of its own for the field's response): 1.7 min on 16 vCPUs (Intel Xeon).", "r²SCAN DFPT Γ-point phonons with their ground state (8 atoms, 512 k-points): 50 s on 16 vCPUs (AMD EPYC).", "Together these used 41 vCPU-minutes."]}}